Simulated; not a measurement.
{"reaction": "[Sn(H₂O)₅]²⁺ + C₃H₂O₄²⁻ ⇌ [Sn(C₃H₂O₄)(H₂O)₂] + 3 H₂O", "what": "Binding of C₃H₂O₄²⁻, to give Sn(II) with 1 × malonate, at a net charge of 0", "ligand": {"name": "malonate", "as_a_neutral_molecule": "C₃H₄O₄", "SMILES_without_its_movable_protons,_and_with_its_donors_numbered": "[O-:1]C(=[O:2])CC([O-:3])=[O:4]"}, "about": "An equilibrium in water at 25 °C and infinite dilution, of the sort that decides what wet etches, cleans and polishes dissolve and keep in solution. A complex here has one central atom, and is given in its lowest form found, with whatever number of bound waters that has. Ions and ligands are crossed to fill series, so many of these species would really precipitate, polymerise or react further, or form too slowly to be seen, and none of that is considered.", "series": ["Binding of C₃H₂O₄²⁻, to give M(II) with 1 × malonate, at a net charge of 0", "Binding of L, with a charge of −2, to give Sn(II) with 1 × L, at a net charge of 0", "Binding of C₃H₂O₄²⁻, to give Sn(II) with n × malonate, at a net charge of +2 − 2n"], "method": {"solvent": "There are two models of the water, both inside a continuum. The fuller one gives each solute 12 explicit outer waters, beyond any that are bound to its centre. The other has no outer waters. The continuum has no hydrogen bonds, and hydrates small or highly charged ions too weakly, so without outer waters a reaction that neutralises charge is often too favourable by many powers of ten.", "structures": "The learned potential OrbMol-v2, with a cheap continuum and corrections from DFT, searched the number of bound waters, the donors, the protons' places, the shape and the conformation. The lowest forms were then relaxed in B3LYP-D4 by PySCF, in C-PCM water with SMD's radii, with def2-SVP on H to F, def2-TZVP on heavier atoms (less the main groups' f functions), and diffuse functions on N, chalcogens and halogens. They were ranked by their free energy in ωB97M-V, the main method, less 8 kJ/mol for each bound water, which is our estimate of its gain from outer waters. The lowest was given outer waters, as were any close second and any likely form with one or two more bound waters, which may last only among outer ones. The lowest of those was then taken, by that method and the potential's vibrations, or by DFT's own where those were in doubt. It's used in every method. The model with no outer waters uses the form from which that cluster was begun, which needn't be its own lowest. Except under its clusters, a species is described below as it is with no outer waters.", "outer_waters": "The learned potential searched about 250 arrangements of the outer waters on that form, and B3LYP-D4 relaxed the whole of the likeliest cluster in which the solute keeps its protons and ligands. Its vibrations are from one-sided differences of DFT's forces, less the potential's estimate of their anharmonic error. A solute X has the chemical potential of X(H₂O)₁₂, less that of (H₂O)₁₂ at a twelfth of the liquid's concentration. One minimum so stands for the liquid's many arrangements. Bound waters may come off as it relaxes, which leaves more than 12 outer ones, and those further ones are subtracted at water's own chemical potential. The solute's conformation isn't searched again among the waters, so it may keep an inner hydrogen bond that they would really open. A free ligand, or an ion with only water's ligands, usually has the mean of two or three independent searches. Any CCSD(T) value with outer waters is ωB97M-V's, plus what CCSD(T) changes in the reaction without them, in which each proton is for this counted as H₃O⁺ less H₂O. There is none if a species has another form among the waters.", "free_energies": "All methods share the terms for nuclear motion: a rigid rotor with B3LYP-D4's unscaled harmonic vibrations, from differences of its forces, with Grimme's free-rotor entropy for modes under about 100 cm⁻¹. Small imaginary wavenumbers, which waters' nearly free turns often give, count as real. The terms include the spin's multiplicity and the symmetry number, which for a complex and its clusters is that of its donors on the nearest ideal polyhedron, halved if it's chiral and its ligand isn't. A linear complex has the whole molecule's, if that is larger. Other forms, conformers and orbital degeneracy aren't counted. Solutes are at 1 mol/L, and water is the pure liquid.", "further_searches": "The outer waters of [Sn(H₂O)₅]²⁺ were searched three more times than usual, since its first result was in doubt, and it has the mean of the clusters that are given below.", "energies": "Final energies are single points by PySCF, in the def2-TZVPD basis with density fitting, in SMD's continuum of water at 25 °C, with SMD18's radii for Br and I and at least 2 Å for each metal. Elements past Kr have def2's scalar-relativistic core potentials, and there is no other relativity, no spin–orbit coupling and no counterpoise correction. The second continuum is C-PCM, with 1.2 times the van der Waals radii (1.32 Å for H, and at least 2.4 Å for metals) and no surface tensions. The values in a vacuum are on the same structures. There most ions with two or more negative charges don't bind their last electrons, which only the basis holds in. CCSD(T) is a composite estimate of its basis limit in a vacuum, with ωB97M-V's solvation energy added: Hartree–Fock in quadruple zeta, MP2's correlation extrapolated from triple and quadruple zeta (both by PySCF), and Psi4's DLPNO-CCSD(T) less its local MP2 in triple zeta, with its normal cut-offs, but for a tight one on pairs and looser ones on triples. The bases are jun-cc-pV(n+d)Z for H, B to F and Al to Cl, cc-pwCVnZ for the d block, and aug-cc-pwCVnZ less its highest diffuse shell for the heavier p block, with core potentials from Cu on. The d block's outer cores and the heavier p block's d shells are correlated, and other cores are frozen. On 14 small reactions of ours, the local approximation was 0.014 eV (0.6% of their mean size) from canonical CCSD(T) on average, and at most 0.04 eV (3%), and bound every complex a little too weakly.", "water": "With outer waters, a water molecule's chemical potential is the step from (H₂O)₁₂ to (H₂O)₁₃, by the means of about 16 searches of each. Without them, it's that of one molecule in the continuum, at 55.34 mol/L.", "properties": "Charges, spins and Wiberg's bond orders are of ωB97M-V's orbitals in SMD, in intrinsic atomic orbitals that are built on the free atoms' Hartree–Fock orbitals. The frontier levels are that calculation's too, where the lowest empty one is often a diffuse state, and the dipole is about the centre of mass.", "tests": "Of 464 species that were searched again with twice the starts, 13 came out over 14 kJ/mol lower with outer waters, which is 2.5 powers of ten in a constant, and 13 as much higher. The largest fall was 25 kJ/mol. Of 925 searches of outer waters on ions that had several, 1 ended over 25 kJ/mol above their middle one, or the lower of two. Such a stray is left out, but wouldn't be noticed in a complex with a ligand, which nearly always has only one. In 189 reactions with no outer waters, ωB97M-V/def2-QZVPPD was 2.9 kJ/mol from the main method on average (4.2% of their free energies' mean size). In 189 reactions with no outer waters, ωB97M-V by Psi4 was 0.9 kJ/mol from the main method on average (1.3% of their free energies' mean size).", "runs": "The runs below include those on rival forms, whose warnings needn't apply to the forms that are used."}, "results": [{"model": "with 12 outer waters", "equation": "[Sn(H₂O)₅]²⁺ + C₃H₂O₄²⁻ ⇌ [Sn(C₃H₂O₄)(H₂O)₂] + 3 H₂O", "known_error": "Against 553 binding constants that were measured, or follow from measured constants, ωB97M-V's values with 12 outer waters were 2.5 powers of ten off on average (50% of their mean size), with a mean error of +1.8. The other methods' average misses were: PBE0-D3(BJ) 3.3, r²SCAN-D4 2.9, CCSD(T) 2.5 (on 131). Between like-charged cases that differ only in the ion or the ligand, the 2741 changes were off by 67% of their measured mean size, and 92% of the 1754 of a power of ten or more had the right sign. Within one oxidation state, the 2708 changes were off by 67% of their measured mean size, and 92% of the 1736 of a power of ten or more had the right sign. The check of ωB97M-V, whose marks were 2 powers of ten, 50% and 85%, was missed. For the 172 with a ligand that we class, like this one, as binding by two donors, the mean error was +2.3, with a standard deviation of 1.8. For the 77 with this case's charges, the mean error was +2.1, with a standard deviation of 2.1. For the 15 with this ion, the mean error was +0.1, with a standard deviation of 3.9. For the 6 with this ligand, the mean error was +1.2, with a standard deviation of 2.1.", "scatter": "Independent searches of one solute's outer waters scatter by about 6 kJ/mol, which here is a standard deviation of about 1.3 in the value.", "log₁₀ K of binding": {"ωB97M-V": 6.9, "PBE0-D3(BJ)": 8.4, "r²SCAN-D4": 7.2, "CCSD(T)": 10.3}, "agreement": "The 4 methods agree in sign, and span 3.4, or 49% of ωB97M-V's value. They share the structures and the model of the water, whose errors aren't in that spread."}, {"model": "with no outer waters", "equation": "[Sn(H₂O)₅]²⁺ + C₃H₂O₄²⁻ ⇌ [Sn(C₃H₂O₄)(H₂O)₂] + 3 H₂O", "known_error": "Against 553 binding constants that were measured, or follow from measured constants, ωB97M-V's values with no outer waters were 9.3 powers of ten off on average (185% of their mean size), with a mean error of +9.3. The other methods' average misses were: PBE0-D3(BJ) 10.0, r²SCAN-D4 10.1, LC-ωPBE-D3(BJ) 10.4, CCSD(T) 9.1 (on 188). Between like-charged cases that differ only in the ion or the ligand, the 2741 changes were off by 121% of their measured mean size, and 93% of the 1754 of a power of ten or more had the right sign. Within one oxidation state, the 2708 changes were off by 120% of their measured mean size, and 93% of the 1736 of a power of ten or more had the right sign. The check of ωB97M-V, whose marks were 2 powers of ten, 50% and 85%, was missed. For the 172 with a ligand that we class, like this one, as binding by two donors, the mean error was +9.8, with a standard deviation of 4.6. For the 77 with this case's charges, the mean error was +10.2, with a standard deviation of 3.4. For the 15 with this ion, the mean error was +10.8, with a standard deviation of 7.8. For the 6 with this ligand, the mean error was +11.8, with a standard deviation of 3.9.", "log₁₀ K of binding": {"ωB97M-V": 20.1, "PBE0-D3(BJ)": 20.3, "r²SCAN-D4": 20.0, "LC-ωPBE-D3(BJ)": 21.5, "CCSD(T)": 23.5}, "agreement": "The 5 methods agree in sign, and span 3.5, or 17% of ωB97M-V's value. They share the structures and the model of the water, whose errors aren't in that spread.", "in_another_continuum": {"ωB97M-V in C-PCM": 30.2}}], "free_energy's_parts_kJ_per_mol": {"ωB97M-V energy in a vacuum": -1630.7, "ωB97M-V SMD solvation": 1549.0, "B3LYP-D4 nuclear motion, with spin and symmetry": -33.1, "total with no outer waters": -114.8, "ωB97M-V change to the model with outer waters": 75.4, "total with 12 outer waters": -39.4}, "species": [{"species": "[Sn(H₂O)₅]²⁺", "spin": "singlet", "coordination_number": 5, "shape": "irregular, and nearest to square pyramidal", "bonds_to_the_centre": [{"donor": "H₂O", "B3LYP-D4_lengths_Å": [2.319, 2.481, 2.482, 2.491, 2.507], "ωB97M-V_bond_orders": [0.33, 0.26, 0.25, 0.25, 0.25]}], "ωB97M-V_charges_e": {"Sn": 1.26, "H₂O, on average": 0.15}, "most_positive_proton": {"on": "O", "ωB97M-V_charge_e": 0.44, "B3LYP-D4_bond_length_Å": 0.973}, "ωB97M-V_levels_eV": {"highest filled": -10.221, "lowest empty": 0.489}, "ωB97M-V_dipole_D": 5.11, "ωB97M-V_SMD_solvation_energy_kJ_per_mol": -917.5, "CCSD_T1_diagnostic": 0.0118, "B3LYP-D4_zero_point_energy_kJ_per_mol": 315.7, "symmetry_number": 4, "searched": {"relaxations by the learned potential": 264, "constitutions ranked by DFT": 10, "forms that DFT began to relax": 6}, "other_forms": [{"form": "[Sn(H₂O)₆]²⁺", "spin": "singlet", "shape": "pentagonal pyramidal", "donors": {"H₂O": 6}, "free_energy_above_it_with_no_outer_waters_kJ_per_mol": {"ωB97M-V": 6.6, "PBE0-D3(BJ)": 8.4, "r²SCAN-D4": 5.4, "LC-ωPBE-D3(BJ)": 10.0}}, {"form": "[Sn(H₂O)₄]²⁺", "spin": "singlet", "shape": "seesaw", "donors": {"H₂O": 4}, "free_energy_above_it_with_no_outer_waters_kJ_per_mol": {"ωB97M-V": 3.4, "PBE0-D3(BJ)": 4.0, "r²SCAN-D4": 6.8, "LC-ωPBE-D3(BJ)": -0.4}}], "forms_compared_with_outer_waters": {"about": "Each is from its own search, and as DFT left it. Their free energies are by ωB97M-V and the learned potential's vibrations, and are unsure by about 10 kJ/mol. ", "forms": [{"form": "[Sn(H₂O)₅]²⁺", "spin": "singlet", "shape": "square pyramidal", "donors": {"H₂O": 5}, "free_energy_kJ_per_mol": 0}, {"form": "[Sn(H₂O)₆]²⁺", "spin": "singlet", "shape": "pentagonal pyramidal", "donors": {"H₂O": 6}}]}, "its_clusters_with_outer_waters": [{"hydrogen_bonds_given_to_the_outer_waters": 8, "hydrogen_bonds_taken_from_them": 2, "ωB97M-V_charge_on_them_e": 0.56, "B3LYP-D4_bonds_to_the_centre_Å": {"H₂O": [2.218, 2.295, 2.387, 2.653, 2.821]}, "ωB97M-V_chemical_potential_less_that_with_no_outer_waters_kJ_per_mol": -32.2}, {"hydrogen_bonds_given_to_the_outer_waters": 9, "hydrogen_bonds_taken_from_them": 3, "ωB97M-V_charge_on_them_e": 0.55, "B3LYP-D4_bonds_to_the_centre_Å": {"H₂O": [2.281, 2.332, 2.442, 2.587, 2.758]}, "ωB97M-V_chemical_potential_less_that_with_no_outer_waters_kJ_per_mol": -6.0}, {"hydrogen_bonds_given_to_the_outer_waters": 9, "hydrogen_bonds_taken_from_them": 2, "ωB97M-V_charge_on_them_e": 0.58, "B3LYP-D4_bonds_to_the_centre_Å": {"H₂O": [2.224, 2.322, 2.39, 2.698, 2.752]}, "ωB97M-V_chemical_potential_less_that_with_no_outer_waters_kJ_per_mol": -17.1}, {"hydrogen_bonds_given_to_the_outer_waters": 10, "hydrogen_bonds_taken_from_them": 2, "ωB97M-V_charge_on_them_e": 0.6, "B3LYP-D4_bonds_to_the_centre_Å": {"H₂O": [2.259, 2.321, 2.441, 2.565, 2.777]}, "ωB97M-V_chemical_potential_less_that_with_no_outer_waters_kJ_per_mol": -20.9}, {"hydrogen_bonds_given_to_the_outer_waters": 10, "hydrogen_bonds_taken_from_them": 2, "ωB97M-V_charge_on_them_e": 0.63, "B3LYP-D4_bonds_to_the_centre_Å": {"H₂O": [2.229, 2.364, 2.514, 2.525, 2.742]}, "ωB97M-V_chemical_potential_less_that_with_no_outer_waters_kJ_per_mol": -21.6}]}, {"species": "C₃H₂O₄²⁻", "spin": "singlet", "ωB97M-V_most_negative_donor's_charge_e": -0.79, "ωB97M-V_levels_eV": {"highest filled": -9.178, "lowest empty": 1.145}, "ωB97M-V_dipole_D": 4.65, "ωB97M-V_SMD_solvation_energy_kJ_per_mol": -908.0, "CCSD_T1_diagnostic": 0.0183, "B3LYP-D4_zero_point_energy_kJ_per_mol": 134.9, "symmetry_number": 1, "searched": {"relaxations by the learned potential": 176, "constitutions ranked by DFT": 1, "forms that DFT began to relax": 2}, "its_clusters_with_outer_waters": [{"hydrogen_bonds_given_to_the_outer_waters": 0, "hydrogen_bonds_taken_from_them": 9, "ωB97M-V_charge_on_them_e": -0.65, "ωB97M-V_chemical_potential_less_that_with_no_outer_waters_kJ_per_mol": -29.5}, {"hydrogen_bonds_given_to_the_outer_waters": 0, "hydrogen_bonds_taken_from_them": 9, "ωB97M-V_charge_on_them_e": -0.65, "ωB97M-V_chemical_potential_less_that_with_no_outer_waters_kJ_per_mol": -34.2}, {"hydrogen_bonds_given_to_the_outer_waters": 0, "hydrogen_bonds_taken_from_them": 9, "ωB97M-V_charge_on_them_e": -0.63, "ωB97M-V_chemical_potential_less_that_with_no_outer_waters_kJ_per_mol": -34.3}]}, {"species": "[Sn(C₃H₂O₄)(H₂O)₂]", "spin": "singlet", "coordination_number": 4, "shape": "distorted seesaw", "bonds_to_the_centre": [{"donor": "carboxyl O of C₃H₂O₄", "B3LYP-D4_lengths_Å": [2.159, 2.201], "ωB97M-V_bond_orders": [0.47, 0.43]}, {"donor": "H₂O", "B3LYP-D4_lengths_Å": [2.359, 2.719], "ωB97M-V_bond_orders": [0.31, 0.15]}], "ωB97M-V_charges_e": {"Sn": 1.18, "C₃H₂O₄": -1.44, "H₂O, on average": 0.13}, "most_positive_proton": {"on": "O", "ωB97M-V_charge_e": 0.438, "B3LYP-D4_bond_length_Å": 0.973}, "ωB97M-V_levels_eV": {"highest filled": -9.765, "lowest empty": 0.497}, "ωB97M-V_dipole_D": 18.96, "ωB97M-V_SMD_solvation_energy_kJ_per_mol": -184.1, "CCSD_T1_diagnostic": 0.0165, "B3LYP-D4_zero_point_energy_kJ_per_mol": 266.0, "symmetry_number": 0.5, "searched": {"relaxations by the learned potential": 220, "constitutions ranked by DFT": 31, "forms that DFT began to relax": 9}, "B3LYP-D4_harmonic_wavenumbers_cm⁻¹": "19i 39 60 69 88 92 106 144 152 188 208 234 260 296 312 358 405 445 509 553 625 651 713 812 941 970 972 1164 1298 1304 1385 1395 1546 1570 1624 1651 3058 3167 3702 3754 3795 3836", "B3LYP-D4_atoms_Å": "Sn 0.000 0.000 0.000; O 1.116 -2.807 3.054; C 0.942 -2.329 1.929; O 0.245 -1.246 1.746; C 1.509 -3.046 0.709; C 2.300 -2.200 -0.286; O 1.774 -1.095 -0.708; O 3.396 -2.607 -0.689; H 2.127 -3.885 1.042; H 0.644 -3.452 0.155; O -1.139 -1.803 -1.008; O -2.508 -0.394 0.974; H -2.080 -1.718 -0.769; H -1.102 -1.841 -1.980; H -2.447 -0.671 1.903; H -3.047 0.414 0.988", "forms_compared_with_outer_waters": {"about": "Each is from its own search, and as DFT left it. Their free energies are by ωB97M-V and the learned potential's vibrations, and are unsure by about 10 kJ/mol. ", "forms": [{"form": "[Sn(C₃H₂O₄)(H₂O)₂]", "spin": "singlet", "shape": "seesaw", "donors": {"carboxyl O of C₃H₂O₄": 2, "H₂O": 2}, "free_energy_kJ_per_mol": 0}, {"form": "[Sn(C₃H₂O₄)(H₂O)₃]", "spin": "singlet", "shape": "square pyramidal", "donors": {"carboxyl O of C₃H₂O₄": 2, "H₂O": 3}, "free_energy_kJ_per_mol": 5}]}, "its_clusters_with_outer_waters": [{"hydrogen_bonds_given_to_the_outer_waters": 4, "hydrogen_bonds_taken_from_them": 5, "ωB97M-V_charge_on_them_e": 0.02, "B3LYP-D4_bonds_to_the_centre_Å": {"carboxyl O of C₃H₂O₄": [2.179, 2.282], "H₂O": [2.257, 2.636]}, "ωB97M-V_chemical_potential_less_that_with_no_outer_waters_kJ_per_mol": -3.9}], "the_first_cluster's_B3LYP-D4_atoms_Å": "Sn 0.000 0.000 0.000; O 1.429 -2.742 3.026; C 1.270 -2.214 1.912; O 0.466 -1.220 1.744; C 2.007 -2.798 0.716; C 2.697 -1.829 -0.237; O 2.045 -0.790 -0.634; O 3.845 -2.096 -0.626; H 2.733 -3.537 1.068; H 1.248 -3.329 0.116; O -0.688 -1.868 -1.065; O -2.409 -0.501 0.945; H -1.588 -1.747 -1.456; H -0.086 -2.317 -1.762; H -2.491 -1.108 1.722; H -2.812 0.372 1.172; O -3.006 -4.767 -1.344; H -2.527 -4.457 -0.533; H -3.609 -4.041 -1.567; O -1.124 -5.040 -3.340; H -1.594 -4.950 -4.183; H -1.822 -4.932 -2.644; O 5.118 -0.666 -2.648; H 4.704 -1.175 -1.913; H 4.370 -0.126 -2.969; O -3.375 2.047 0.972; H -4.284 2.217 1.260; H -3.421 1.995 -0.015; O 1.145 -1.170 -4.741; H 1.605 -0.507 -4.169; H 0.313 -0.745 -4.999; O 2.525 0.461 -3.026; H 2.290 1.396 -2.928; H 2.381 0.054 -2.136; O -3.387 1.666 -1.768; H -3.355 0.683 -1.812; H -2.548 1.960 -2.156; O -0.610 -2.284 4.771; H -0.529 -1.398 5.154; H 0.182 -2.385 4.181; O -2.535 -2.409 2.871; H -1.878 -2.346 3.616; H -3.385 -2.634 3.279; O -1.487 -3.889 0.744; H -1.095 -3.166 0.210; H -1.902 -3.431 1.509; O 0.736 -3.087 -2.815; H 0.847 -2.464 -3.574; H 0.102 -3.787 -3.108; O -3.247 -1.117 -1.532; H -4.023 -1.681 -1.667; H -3.153 -0.996 -0.552"}], "run_times": ["a search by a learned potential (OrbMol-v2, with a cheap continuum), with single points by B3LYP-D4 in C-PCM water in PySCF, 3 runs (3 to 19 atoms): 18 to 232 s each on 8 vCPUs (AMD EPYC).", "relaxation of the likeliest forms by B3LYP-D4 in C-PCM water, in PySCF, 3 runs (13 to 22 atoms): 118 to 1,083 s each on 8 vCPUs (AMD EPYC).", "a search by a learned potential (OrbMol-v2, with a cheap continuum), with single points and forces by B3LYP-D4 in C-PCM water in PySCF (19 atoms): 189 s on 8 vCPUs (AMD EPYC).", "relaxation of the likeliest forms by B3LYP-D4 in C-PCM water, in PySCF, 2 runs (3 to 9 atoms): 17 to 71 s each on 4 vCPUs (AMD EPYC).", "vibrations by B3LYP-D4 in C-PCM water, in PySCF, 3 runs (3 to 13 atoms): 5 to 442 s each on 4 vCPUs (AMD EPYC).", "def2-TZVPD single points in PySCF, in four functionals in SMD water, and in ωB97M-V also in C-PCM and a vacuum, 11 runs (3 to 22 atoms): 11 to 1,115 s each on 4 vCPUs (AMD EPYC, Intel Xeon).", "vibrations by B3LYP-D4 in C-PCM water, in PySCF, 3 runs (16 to 19 atoms): 189 to 443 s each on 16 vCPUs (AMD EPYC).", "a search of outer waters by a learned potential (OrbMol-v2, with a cheap continuum), 12 runs (45 to 55 atoms): 580 to 1,301 s each on 32 vCPUs (AMD EPYC, Intel Xeon).", "relaxation with outer waters by B3LYP-D4 in C-PCM water, in PySCF, 12 runs (45 to 55 atoms): 406 to 1,214 s each on 16 vCPUs (AMD EPYC, Intel Xeon).", "def2-TZVPD single points in PySCF, in three functionals in SMD water, 10 runs (45 to 55 atoms): 601 to 1,086 s each on 16 vCPUs (AMD EPYC, Intel Xeon).", "vibrations with outer waters by B3LYP-D4 in C-PCM water, in PySCF, 15 runs (45 to 52 atoms): 1,207 to 2,100 s each on 32 vCPUs (AMD EPYC, Intel Xeon).", "a search by a learned potential (OrbMol-v2, with a cheap continuum), with single points and forces by B3LYP-D4 in C-PCM water in PySCF (22 atoms): 466 s on 16 vCPUs (AMD EPYC).", "a search for forms with more bound waters by a learned potential (OrbMol-v2, with a cheap continuum), with single points by B3LYP-D4 in C-PCM water in PySCF (19 atoms): 43 s on 8 vCPUs (Intel Xeon).", "def2-TZVPD single points in PySCF, in three functionals in SMD water, 2 runs (52 to 55 atoms): 572 to 591 s each on 32 vCPUs (AMD EPYC)."]}